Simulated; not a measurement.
{"formula": "PtCu2Au", "space_group": "Cmmm", "property": "orbital make-up of the electronic states", "method": {"name": "r²SCAN, with Löwdin's projections of the states", "program": "our DFT code", "known_error": "In our tests on 61 crystals, our DFT code and VASP agreed within 0.05 eV on a centre and 1 point on a share nine times in ten, but another choice of orbitals often changes a share by 10 to 60% of itself, and typically moves a centre by 0.1 eV, or by 0.3 for an early metal's d and 0.7 for a metal's p."}, "notes": ["Our DFT code projects the states on free atoms' orbitals, made orthogonal by Löwdin's method, and our own script averages over energy, so counts and shares are approximate.", "A shell's centre is the mean energy of the middle 80% of its filled states, over all its element's atoms, and its marks are the means around their 10% and 90% points. Its count includes its share of the bonds, so a formally empty shell has one too.", "Energies are from the Fermi level, and states are counted down to −12 eV. A shell may have gaps between its marks, so its centre is a mean and needn't be a level. Weight in a distant band can pull a mark far out, and the centre too.", "Densities of states are of both spins, and are converged to about 5%, except beside narrow peaks and in dips. Those at the Fermi level are averaged over about 0.1 eV, so beside a steep edge they take in its tail.", "These states are calculated without spin–orbit coupling, which would split Au 5d and Pt 5d."], "caution": "Some of these results are doubtful; see the notes after them.", "structure": {"cell": {"a": 5.617, "b": 7.006, "c": 2.832}, "sites": [["Pt", "2a", 0, 0, 0], ["Cu", "4f", 0.25, 0.25, 0.5], ["Au", "2b", 0.5, 0, 0]], "relaxed_in": "r²SCAN", "starting_structure": "a calculated one from the Alexandria database"}, "values": {"filled_shells": {"Pt 5d": {"electrons_per_atom": 9.2, "centre_eV": -2.89, "lower_mark_eV": -5.4, "upper_mark_eV": -0.8}, "Cu 3d": {"electrons_per_atom": 9.8, "centre_eV": -2.36, "lower_mark_eV": -4.3, "upper_mark_eV": -1.2}, "Au 5d": {"electrons_per_atom": 9.7, "centre_eV": -4.76, "lower_mark_eV": -6.4, "upper_mark_eV": -1.9}}, "states_at_the_fermi_level_per_eV_per_atom": 0.29, "mean_states_per_eV_per_atom_in_ranges_from_the_fermi_level": {"−1.5 to 0 eV": 1.21, "−0.3 to 0 eV": 0.36, "0 to 0.3 eV": 0.26, "0 to 1.5 eV": 0.25}, "shares_at_the_fermi_level_percent": {"Pt 5d": 28, "Cu 3d": 27, "Au 5d": 4, "the rest": 42}, "states_at_the_fermi_level_per_eV_per_atom_of_its_element": {"Pt 5d": 0.32, "Cu 3d": 0.15, "Au 5d": 0.044}}, "ground_state": {"method": "r²SCAN", "program": "our DFT code", "energy_above_hull_meV_per_atom": 0, "magnetic_order": "none"}, "notes_on_the_results": {"notes": ["Within 1.5 eV of the Fermi level the density of states, per eV and atom and averaged over about 0.1 eV, is highest (2.55) at the lower end of that range. Within 1.5 eV of the Fermi level it is lowest (0.21) at +1.00 eV.", "The rest of the states lies in shells that aren't named, such as most elements' outer s, or in no orbital, as between the atoms. At the Fermi level it is so large that the named shells are a poor description. Most metals' empty p shells aren't projected on, so their neighbours' counts and shares take in part of that weight.", "The remaining notes are on the crystal's structure and ground state.", "Learned potentials relaxed some other structures of this formula and put them higher, and DFT didn't calculate them, so one may still be lower."]}, "run_times": {"this_property": ["Our DFT code, r²SCAN single point with density of states (4 atoms, 832 k-points, 5,175-point k-mesh for the density of states): 30 s on 4 vCPUs (AMD EPYC)."]}}